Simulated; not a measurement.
{"material": "YIr on 3C-SiC(110)", "family": "contacts to silicon carbide", "design": {"semiconductor": "3C-SiC", "face": "(110)", "contact": "YIr"}, "name": "YIr on 3C-SiC(110)", "semiconductor": "3C-SiC", "semiconductor_face": "(110)", "contact": "YIr", "contact_structure": "relaxed from COD 1523282", "contact_space_group": "Pm-3m", "spin": "none, so any magnetic order is left out", "terminating_element": null, "segregated_element": null, "method": "Periodic cells of alternating semiconductor and contact, each with two interfaces and its own orientation of the contact, which takes the strain. The learned potential PET-MAD chose each cell's endings and arrangement. Our DFT code then relaxed all but the semiconductor's middle in r²SCAN (PAW, 480 eV). A barrier joins r²SCAN's Fermi level to the bulk's HSE06 band edges through the electrostatic potential in that middle, with spin–orbit coupling in the valence edge. It and the interface energy are means of the cell's two interfaces. The interface energy is against the bulk semiconductor and the strained contact, whose strain energy is the learned potential's, at the chemical potentials given, which are in the middle of any range that is left free, and against the pure element for any added atoms. That with no reservoir has each cell at the potentials that favour it least, of those that the two crystals allow. A relaxation has settled once its forces are under 0.12 eV/Å and the next step promises under 0.03 eV, or once they are under 0.35 eV/Å and two steps have gained under 0.03 eV.", "check_against_measurements": {"summary": "This method failed its comparison with measurements on such contacts. Against 8 published barriers of cleanly laid or reacted contacts on bare 6H-SiC, it was 0.39 eV off (root mean square), and 0.18 eV too high on average. Seven more, on oxygen-covered 3C-SiC, were 0.71 eV too low. Over all 15, the difference between two contacts was 0.51 eV off, which is worse than the 0.41 eV of predicting none, and had the right sign in only 12 of 23 pairs that differ by 0.2 eV or more. Most compounds, and interface energies, are unchecked. The calculated gaps are 0.11 to 0.14 eV under the measured ones in Hara's thesis (Kyoto University). So these values are this method's, and aren't known to be a real contact's.", "properties": {}}, "notes": ["every interface is clean and at 0 K; the search lets the outer 3 to 4 Å of each crystal mix, which for a reactive metal can take up most or all of the contact, as that may be only 11 Å thick", "the search is short and can miss the lowest arrangement, and the barriers have no image lowering or band bending", "the k-mesh is shifted to leave out the zone's centre, so states at a band's very edge aren't sampled; a negative barrier means that the Fermi level lies in the band, and its size is rough", "VASP supplied the band edges' small steps from the k-mesh to the true extrema, and the spin–orbit shift"], "electron_barrier_eV": 0.72, "hole_barrier_eV": 1.5, "hse06_band_gap_eV": 2.22, "interface_energy_J_per_m2": 1.65, "interface_energy_with_no_reservoir_J_per_m2": 2.21, "values_are": "means over the cells", "cells_without_a_result": 0, "barrier_standard_error_eV": 0.19, "barrier_standard_error_is": "from the 0.27 eV by which such a contact's cells usually scatter", "chemical_potentials_against_the_elements_eV": {"Si": -0.36, "C": -0.36, "Y": -0.88, "Ir": -0.88}, "cells": [{"contact_face": "(110)", "contact_strains_percent": [4.1, 4.1], "area_angstrom2": 53.6, "formula": "C50Ir17Si56Y18", "electron_barrier_eV": 0.64, "hole_barrier_eV": 1.58, "interface_energy_J_per_m2": 1.5, "rough_electron_barriers_at_the_semiconductors_upper_and_lower_faces_from_the_field_in_its_middle_eV": [0.53, 0.76], "k_mesh": [4, 4, 1], "largest_force_eV_per_angstrom": 0.114, "relaxation_settled": true, "thickest_mixed_layer_angstrom": 0.0, "contact_atoms": 35, "contact_atoms_over_3.6_angstrom_from_the_semiconductors": 22, "structure_from_the_learned_potential": {"lattice_angstrom": [[6.157, 0.0, 0.0], [0.0, 8.707, 0.0], [-2.946, -2.94, 35.076]], "species": ["Ir", "Ir", "Y", "Y", "Y", "Ir", "Y", "Y", "Ir", "Ir", "Y", "Si", "Si", "Si", "Si", "C", "Si", "C", "C", "Si", "C", "Si", "C", "C", "Si", "Si", "Si", "Si", "C", "C", "Si", "C", "Si", "C", "Si", "C", "Si", "C", "Si", "C", "Si", "C", "Si", "C", "Si", "C", "Si", "C", "Si", "C", "Si", "C", "Si", "C", "Si", "C", "Si", "C", "Si", "C", "Si", "C", "Si", "C", "Si", "C", "Si", "C", "Si", "C", "Si", "C", "Si", "C", "Si", "C", "Si", "C", "Si", "C", "Si", "C", "Si", "C", "Si", "C", "Si", "C", "Si", "C", "Si", "C", "Si", "C", "C", "Si", "Si", "Si", "C", "C", "Si", "C", "Si", "C", "C", "Si", "C", "Si", "C", "Si", "C", "Si", "Si", "Si", "C", "Si", "Si", "Ir", "Ir", "Y", "Ir", "Y", "Y", "Y", "Ir", "Y", "Ir", "Ir", "Y", "Y", "Ir", "Y", "Ir", "Y", "Ir", "Y", "Ir", "Y", "Ir", "Y", "Ir"], "cartesian_positions_angstrom": [[1.826, 8.0, -13.749], [5.969, 2.134, -13.682], [2.93, 2.078, -13.649], [0.619, 4.886, -13.395], [5.034, 7.979, -13.439], [3.65, 5.079, -13.403], [2.349, 6.878, -11.349], [0.709, 1.994, -11.12], [5.122, 6.133, -11.061], [4.308, 1.027, -10.964], [3.674, 3.818, -10.762], [5.956, 8.153, -10.17], [0.595, 4.761, -9.984], [2.535, 0.373, -9.662], [4.574, 6.567, -8.618], [0.114, 3.26, -8.608], [4.644, 2.147, -8.581], [2.924, 7.604, -8.49], [3.174, 3.278, -8.431], [1.407, 6.481, -8.365], [6.093, 7.636, -8.365], [1.696, 2.207, -8.338], [4.622, 5.451, -7.015], [4.617, 1.084, -6.98], [6.159, 4.334, -6.978], [3.111, 4.349, -6.955], [3.059, -0.013, -6.916], [6.148, 0.02, -6.894], [1.542, 5.399, -6.881], [1.536, 1.091, -6.853], [4.631, 6.52, -5.417], [3.082, 3.278, -5.384], [4.605, 2.18, -5.406], [3.089, 7.605, -5.392], [1.54, 6.523, -5.373], [6.141, 3.267, -5.412], [1.539, 2.198, -5.357], [6.161, 7.617, -5.378], [0.0, 0.0, -3.848], [4.618, 5.442, -3.848], [0.0, 4.354, -3.848], [4.618, 1.088, -3.848], [3.079, 0.0, -3.848], [1.539, 5.442, -3.848], [3.079, 4.354, -3.848], [1.539, 1.088, -3.848], [1.539, 2.177, -2.309], [0.0, 7.619, -2.309], [1.539, 6.531, -2.309], [0.0, 3.265, -2.309], [4.618, 2.177, -2.309], [3.079, 7.619, -2.309], [4.618, 6.531, -2.309], [3.079, 3.265, -2.309], [3.079, 4.354, -0.77], [1.539, 1.088, -0.77], [3.079, 0.0, -0.77], [1.539, 5.442, -0.77], [6.157, 4.354, -0.77], [4.618, 1.088, -0.77], [6.157, 0.0, -0.77], [4.618, 5.442, -0.77], [4.618, 6.531, 0.77], [3.079, 3.265, 0.77], [4.618, 2.177, 0.77], [3.079, 7.619, 0.77], [1.539, 6.531, 0.77], [0.0, 3.265, 0.77], [1.539, 2.177, 0.77], [0.0, 7.619, 0.77], [0.0, 0.0, 2.309], [4.618, 5.442, 2.309], [0.0, 4.354, 2.309], [4.618, 1.088, 2.309], [3.079, 0.0, 2.309], [1.539, 5.442, 2.309], [3.079, 4.354, 2.309], [1.539, 1.088, 2.309], [1.539, 2.177, 3.848], [0.0, 7.619, 3.848], [1.539, 6.531, 3.848], [0.0, 3.265, 3.848], [4.618, 2.177, 3.848], [3.079, 7.619, 3.848], [4.618, 6.531, 3.848], [3.079, 3.265, 3.848], [3.088, 4.343, 5.4], [1.536, 1.104, 5.395], [3.074, 0.005, 5.398], [1.551, 5.419, 5.387], [-0.002, 4.355, 5.386], [4.614, 1.1, 5.411], [0.0, 0.006, 5.355], [4.614, 5.437, 5.388], [0.026, 7.556, 6.826], [1.55, 2.22, 6.929], [4.602, 6.524, 6.923], [1.547, 6.484, 6.924], [3.067, 7.595, 6.942], [6.152, 3.292, 6.947], [4.623, 2.199, 6.975], [3.079, 3.293, 6.981], [0.076, 8.689, 8.249], [4.71, 1.014, 8.395], [1.584, 1.102, 8.406], [3.114, 0.007, 8.469], [4.536, 5.492, 8.485], [6.058, 4.381, 8.483], [1.482, 5.429, 8.558], [3.053, 4.324, 8.593], [6.034, 7.754, 9.816], [1.398, 6.743, 9.941], [4.689, 6.471, 10.129], [1.959, 1.784, 10.152], [3.223, 3.251, 10.145], [5.071, 0.721, 10.258], [5.133, 3.537, 10.487], [3.088, 8.105, 10.784], [0.284, 2.038, 11.795], [2.166, 4.812, 12.017], [5.456, 5.221, 12.101], [0.2, 7.903, 12.319], [3.686, 1.912, 12.473], [4.004, 6.497, 14.448], [0.982, 6.376, 14.551], [6.056, 3.547, 14.516], [2.933, 3.62, 14.564], [5.022, 0.639, 14.61], [1.887, 0.655, 14.747], [6.03, 7.859, 16.904], [2.993, 7.883, 16.842], [1.946, 4.984, 16.885], [5.036, 4.992, 16.819], [4.022, 2.122, 16.916], [0.89, 2.112, 16.906], [4.003, 6.419, 19.138], [0.978, 6.424, 19.204], [6.058, 3.517, 19.266], [2.969, 3.517, 19.279], [1.924, 0.665, 19.185], [4.959, 0.651, 19.256]]}, "structure_relaxed_in_r2scan": {"lattice_angstrom": [[6.157, 0.0, 0.0], [0.0, 8.707, 0.0], [-2.914, -2.857, 35.027]], "species": ["Ir", "Ir", "Y", "Y", "Y", "Ir", "Y", "Y", "Ir", "Ir", "Y", "Si", "Si", "Si", "Si", "C", "Si", "C", "C", "Si", "C", "Si", "C", "C", "Si", "Si", "Si", "Si", "C", "C", "Si", "C", "Si", "C", "Si", "C", "Si", "C", "Si", "C", "Si", "C", "Si", "C", "Si", "C", "Si", "C", "Si", "C", "Si", "C", "Si", "C", "Si", "C", "Si", "C", "Si", "C", "Si", "C", "Si", "C", "Si", "C", "Si", "C", "Si", "C", "Si", "C", "Si", "C", "Si", "C", "Si", "C", "Si", "C", "Si", "C", "Si", "C", "Si", "C", "Si", "C", "Si", "C", "Si", "C", "Si", "C", "C", "Si", "Si", "Si", "C", "C", "Si", "C", "Si", "C", "C", "Si", "C", "Si", "C", "Si", "C", "Si", "Si", "Si", "C", "Si", "Si", "Ir", "Ir", "Y", "Ir", "Y", "Y", "Y", "Ir", "Y", "Ir", "Ir", "Y", "Y", "Ir", "Y", "Ir", "Y", "Ir", "Y", "Ir", "Y", "Ir", "Y", "Ir"], "cartesian_positions_angstrom": [[1.821, 7.896, -13.832], [6.008, 2.084, -13.646], [2.927, 2.007, -13.636], [0.601, 4.835, -13.399], [5.039, 7.948, -13.454], [3.622, 5.064, -13.393], [2.33, 6.897, -11.414], [0.727, 2.034, -11.063], [5.096, 6.16, -11.037], [4.34, 1.053, -10.92], [3.661, 3.839, -10.775], [5.955, 8.176, -10.16], [0.591, 4.789, -9.98], [2.516, 0.359, -9.697], [4.573, 6.578, -8.619], [0.111, 3.277, -8.615], [4.636, 2.151, -8.608], [2.931, 7.615, -8.488], [3.156, 3.285, -8.451], [1.415, 6.488, -8.362], [6.109, 7.644, -8.366], [1.688, 2.208, -8.337], [4.619, 5.452, -7.014], [4.619, 1.092, -6.984], [6.155, 4.337, -6.978], [3.107, 4.351, -6.962], [3.063, -0.011, -6.913], [6.151, 0.027, -6.895], [1.538, 5.404, -6.874], [1.537, 1.094, -6.845], [4.632, 6.52, -5.421], [3.082, 3.28, -5.384], [4.605, 2.18, -5.412], [3.089, 7.608, -5.387], [1.539, 6.524, -5.374], [6.142, 3.268, -5.409], [1.54, 2.199, -5.358], [6.16, 7.619, -5.376], [0.0, 0.0, -3.848], [4.618, 5.442, -3.848], [0.0, 4.354, -3.848], [4.618, 1.088, -3.848], [3.079, 0.0, -3.848], [1.539, 5.442, -3.848], [3.079, 4.354, -3.848], [1.539, 1.088, -3.848], [1.539, 2.177, -2.309], [0.0, 7.619, -2.309], [1.539, 6.531, -2.309], [0.0, 3.265, -2.309], [4.618, 2.177, -2.309], [3.079, 7.619, -2.309], [4.618, 6.531, -2.309], [3.079, 3.265, -2.309], [3.079, 4.354, -0.77], [1.539, 1.088, -0.77], [3.079, 0.0, -0.77], [1.539, 5.442, -0.77], [6.157, 4.354, -0.77], [4.618, 1.088, -0.77], [6.157, 0.0, -0.77], [4.618, 5.442, -0.77], [4.618, 6.531, 0.77], [3.079, 3.265, 0.77], [4.618, 2.177, 0.77], [3.079, 7.619, 0.77], [1.539, 6.531, 0.77], [0.0, 3.265, 0.77], [1.539, 2.177, 0.77], [0.0, 7.619, 0.77], [0.0, 0.0, 2.309], [4.618, 5.442, 2.309], [0.0, 4.354, 2.309], [4.618, 1.088, 2.309], [3.079, 0.0, 2.309], [1.539, 5.442, 2.309], [3.079, 4.354, 2.309], [1.539, 1.088, 2.309], [1.539, 2.177, 3.848], [0.0, 7.619, 3.848], [1.539, 6.531, 3.848], [0.0, 3.265, 3.848], [4.618, 2.177, 3.848], [3.079, 7.619, 3.848], [4.618, 6.531, 3.848], [3.079, 3.265, 3.848], [3.086, 4.344, 5.403], [1.533, 1.106, 5.392], [3.069, 0.008, 5.4], [1.548, 5.419, 5.384], [-0.005, 4.356, 5.388], [4.611, 1.1, 5.41], [-0.002, 0.006, 5.359], [4.613, 5.44, 5.388], [0.022, 7.561, 6.83], [1.546, 2.221, 6.928], [4.594, 6.53, 6.927], [1.542, 6.486, 6.922], [3.059, 7.601, 6.939], [6.148, 3.292, 6.942], [4.624, 2.197, 6.976], [3.079, 3.292, 6.981], [0.072, 8.688, 8.256], [4.706, 1.013, 8.403], [1.584, 1.104, 8.408], [3.112, 0.001, 8.475], [4.529, 5.506, 8.485], [6.047, 4.383, 8.486], [1.479, 5.438, 8.554], [3.052, 4.33, 8.592], [6.025, 7.753, 9.822], [1.366, 6.703, 9.973], [4.667, 6.469, 10.139], [1.956, 1.82, 10.126], [3.222, 3.267, 10.176], [5.055, 0.698, 10.264], [5.18, 3.512, 10.508], [3.057, 8.081, 10.812], [0.332, 1.95, 11.774], [2.206, 4.831, 12.058], [5.476, 5.227, 12.069], [0.147, 7.881, 12.345], [3.687, 1.962, 12.473], [4.02, 6.487, 14.493], [1.0, 6.35, 14.549], [6.072, 3.534, 14.5], [2.96, 3.62, 14.599], [5.025, 0.642, 14.595], [1.902, 0.632, 14.735], [6.052, 7.863, 16.888], [2.999, 7.88, 16.842], [1.958, 4.975, 16.878], [5.06, 4.979, 16.81], [4.026, 2.112, 16.896], [0.886, 2.107, 16.888], [4.022, 6.449, 19.085], [0.995, 6.43, 19.173], [6.081, 3.505, 19.201], [2.987, 3.516, 19.235], [1.952, 0.669, 19.158], [4.994, 0.654, 19.214]]}}, {"contact_face": "(100)", "contact_strains_percent": [0.8, -5.0], "area_angstrom2": 67.0, "formula": "C70Ir24Si71Y30", "electron_barrier_eV": 0.8, "hole_barrier_eV": 1.42, "interface_energy_J_per_m2": 1.8, "k_mesh": [4, 4, 1], "largest_force_eV_per_angstrom": 0.079, "relaxation_settled": true, "thickest_mixed_layer_angstrom": 0.0, "contact_atoms": 54, "contact_atoms_over_3.6_angstrom_from_the_semiconductors": 41, "structure_from_the_learned_potential": {"lattice_angstrom": [[-6.157, 4.354, 0.0], [-3.079, -8.707, 0.0], [1.245, -2.733, 38.759]], "species": ["Ir", "Ir", "Ir", "Ir", "Ir", "Ir", "Y", "Y", "Y", "Y", "Y", "Y", "Si", "C", "C", "Si", "C", "C", "Si", "C", "Si", "Si", "Si", "Si", "Si", "Si", "C", "C", "Si", "C", "C", "Si", "C", "C", "Si", "C", "C", "Si", "Si", "C", "Si", "C", "Si", "C", "Si", "C", "Si", "C", "Si", "C", "Si", "C", "Si", "Si", "C", "Si", "C", "Si", "C", "Si", "C", "Si", "C", "Si", "C", "Si", "C", "Si", "C", "Si", "C", "Si", "C", "Si", "C", "Si", "C", "Si", "C", "Si", "C", "Si", "C", "Si", "C", "Si", "C", "Si", "C", "Si", "C", "Si", "C", "Si", "C", "Si", "C", "Si", "C", "Si", "C", "Si", "C", "Si", "C", "Si", "C", "Si", "C", "Si", "C", "Si", "C", "Si", "C", "Si", "C", "Si", "C", "Si", "C", "Si", "C", "Si", "C", "Si", "C", "Si", "C", "Si", "C", "Si", "C", "C", "Si", "C", "C", "C", "C", "Si", "Si", "Si", "Si", "Si", "Si", "C", "Si", "Si", "Si", "C", "C", "C", "C", "Y", "Y", "Y", "Y", "Y", "Y", "Ir", "Ir", "Ir", "Ir", "Ir", "Ir", "Y", "Y", "Y", "Y", "Y", "Y", "Ir", "Ir", "Ir", "Ir", "Ir", "Ir", "Y", "Y", "Y", "Y", "Y", "Y", "Ir", "Ir", "Ir", "Ir", "Ir", "Ir", "Y", "Y", "Y", "Y", "Y", "Y"], "cartesian_positions_angstrom": [[-4.263, 2.112, -15.756], [-2.763, -0.833, -15.745], [-7.336, 0.573, -15.747], [-5.817, -2.208, -15.627], [-4.377, -5.132, -15.592], [-8.994, -3.69, -15.266], [-6.418, 2.573, -14.093], [-2.172, -5.704, -13.931], [-2.393, 1.24, -13.932], [-3.298, -2.86, -13.967], [-6.384, -4.233, -13.773], [-5.191, -0.314, -13.672], [-2.99, -8.11, -12.736], [-3.16, -1.058, -11.678], [-6.093, -5.531, -11.629], [-4.596, 2.189, -11.605], [-6.137, 3.37, -11.595], [-6.234, -1.137, -11.589], [-1.586, -2.105, -11.579], [-3.018, -5.334, -11.51], [-4.686, -2.157, -11.482], [-4.468, -6.441, -11.416], [-7.754, -2.148, -11.332], [-3.097, -0.001, -10.101], [-6.187, 0.006, -10.085], [-6.133, -4.419, -10.069], [-4.646, 1.087, -10.064], [-1.527, -3.204, -10.03], [-3.054, -4.299, -10.021], [-4.631, -3.285, -9.997], [-4.605, -7.637, -9.972], [-9.236, -4.367, -9.955], [-7.68, -3.328, -9.925], [-3.087, -1.074, -8.512], [-4.616, 2.157, -8.488], [-6.166, -1.066, -8.495], [-6.155, -5.461, -8.486], [-4.631, -2.164, -8.476], [-1.545, -2.162, -8.471], [-3.068, -5.428, -8.472], [-4.609, -6.531, -8.449], [-6.151, 3.246, -8.453], [-7.686, -2.172, -8.431], [-4.616, 1.085, -6.938], [-3.078, -0.0, -6.947], [-4.623, -3.259, -6.936], [-6.156, -4.358, -6.94], [-1.545, -3.257, -6.933], [-6.162, 0.008, -6.941], [-4.611, -7.624, -6.92], [-3.081, -4.348, -6.929], [-7.693, -3.267, -6.91], [-3.073, -8.71, -6.917], [-4.621, -2.175, -5.391], [-6.156, -5.444, -5.394], [-4.615, 2.174, -5.392], [-6.159, -1.082, -5.395], [-1.542, -2.176, -5.388], [-3.079, -5.44, -5.388], [-4.617, -6.531, -5.385], [-3.08, -1.086, -5.398], [-7.695, -2.173, -5.38], [-6.156, 3.261, -5.385], [-3.079, 0.0, -3.848], [-4.618, -3.265, -3.848], [-6.157, -4.354, -3.848], [-4.618, 1.088, -3.848], [0.0, 0.0, -3.848], [-1.539, -3.265, -3.848], [-3.079, -4.354, -3.848], [-1.539, 1.088, -3.848], [-6.157, 0.0, -3.848], [-7.696, -3.265, -3.848], [-4.618, -6.531, -2.309], [-3.079, -1.088, -2.309], [-4.618, -2.177, -2.309], [-6.157, -5.442, -2.309], [-7.696, -2.177, -2.309], [-6.157, 3.265, -2.309], [-1.539, -2.177, -2.309], [-3.079, -5.442, -2.309], [-4.618, 2.177, -2.309], [-6.157, -1.088, -2.309], [-3.079, -4.354, -0.77], [-1.539, 1.088, -0.77], [-3.079, 0.0, -0.77], [-4.618, -3.265, -0.77], [-6.157, 0.0, -0.77], [-7.696, -3.265, -0.77], [0.0, 0.0, -0.77], [-1.539, -3.265, -0.77], [-6.157, -4.354, -0.77], [-4.618, 1.088, -0.77], [-1.539, -2.177, 0.77], [-3.079, -5.442, 0.77], [-4.618, -6.531, 0.77], [-3.079, -1.088, 0.77], [-4.618, 2.177, 0.77], [-6.157, -1.088, 0.77], [-7.696, -2.177, 0.77], [-6.157, 3.265, 0.77], [-4.618, -2.177, 0.77], [-6.157, -5.442, 0.77], [0.0, 0.0, 2.309], [-1.539, -3.265, 2.309], [-3.079, -4.354, 2.309], [-1.539, 1.088, 2.309], [-6.157, -4.354, 2.309], [-4.618, 1.088, 2.309], [-6.157, 0.0, 2.309], [-7.696, -3.265, 2.309], [-3.079, 0.0, 2.309], [-4.618, -3.265, 2.309], [-7.696, -2.177, 3.848], [-6.157, 3.265, 3.848], [-1.539, -2.177, 3.848], [-3.079, -5.442, 3.848], [-4.618, -2.177, 3.848], [-6.157, -5.442, 3.848], [-4.618, 2.177, 3.848], [-6.157, -1.088, 3.848], [-4.618, -6.531, 3.848], [-3.079, -1.088, 3.848], [-6.162, 0.016, 5.376], [-7.694, -3.267, 5.406], [0.005, -0.007, 5.399], [-1.543, -3.252, 5.403], [-3.076, 0.01, 5.382], [-4.624, -3.262, 5.378], [-6.159, -4.359, 5.386], [-4.618, 1.097, 5.406], [-3.081, -4.35, 5.38], [-1.534, 1.087, 5.389], [-6.173, -1.08, 6.891], [-4.628, -2.149, 6.916], [-3.081, -1.094, 6.909], [-3.081, -5.474, 6.91], [-6.155, -5.465, 6.924], [-6.14, 3.26, 6.957], [-4.624, -6.56, 6.963], [-1.538, -2.167, 6.976], [-7.685, -2.187, 6.978], [-4.618, 2.156, 7.008], [-3.119, -4.25, 8.314], [-6.09, -4.27, 8.363], [-4.613, -3.208, 8.387], [-6.22, 0.04, 8.388], [-9.19, -4.24, 8.425], [-3.091, 0.007, 8.422], [-1.549, 1.048, 8.457], [-4.632, 1.051, 8.543], [-1.579, -3.23, 8.541], [-7.648, -3.215, 8.551], [-8.082, -1.3, 10.575], [-1.004, -1.582, 10.606], [-5.246, -6.943, 10.672], [-3.999, -2.948, 10.694], [-7.263, -4.317, 10.894], [-5.06, 0.168, 10.911], [-6.116, -2.1, 12.467], [-3.192, -7.842, 12.474], [-1.482, -3.566, 12.491], [-2.952, -0.656, 12.502], [-4.619, -4.96, 12.522], [-4.624, 2.276, 12.603], [-2.286, -5.711, 14.231], [-6.923, -4.244, 14.317], [-2.277, 1.561, 14.284], [-0.766, -1.366, 14.273], [-5.346, 0.078, 14.332], [-3.828, -2.818, 14.266], [-1.52, -3.544, 16.046], [-6.134, -2.086, 16.056], [-4.589, -4.98, 16.052], [-3.062, -7.884, 16.045], [-4.598, 2.272, 16.033], [-3.051, -0.635, 16.064], [-2.284, -5.715, 17.794], [-6.909, -4.262, 17.81], [-2.284, 1.549, 17.807], [-0.745, -1.36, 17.799], [-5.356, 0.092, 17.807], [-3.824, -2.812, 17.811], [-1.499, -3.536, 19.564], [-6.134, -2.098, 19.577], [-4.612, -4.991, 19.564], [-3.068, -7.898, 19.572], [-4.587, 2.274, 19.548], [-3.033, -0.619, 19.57], [-2.286, -5.729, 21.288], [-6.942, -4.306, 21.341], [-2.291, 1.587, 21.369], [-0.737, -1.356, 21.331], [-5.326, 0.118, 21.278], [-3.82, -2.831, 21.324]]}, "structure_relaxed_in_r2scan": {"lattice_angstrom": [[-6.157, 4.354, 0.0], [-3.079, -8.707, 0.0], [1.22, -2.752, 38.73]], "species": ["Ir", "Ir", "Ir", "Ir", "Ir", "Ir", "Y", "Y", "Y", "Y", "Y", "Y", "Si", "C", "C", "Si", "C", "C", "Si", "C", "Si", "Si", "Si", "Si", "Si", "Si", "C", "C", "Si", "C", "C", "Si", "C", "C", "Si", "C", "C", "Si", "Si", "C", "Si", "C", "Si", "C", "Si", "C", "Si", "C", "Si", "C", "Si", "C", "Si", "Si", "C", "Si", "C", "Si", "C", "Si", "C", "Si", "C", "Si", "C", "Si", "C", "Si", "C", "Si", "C", "Si", "C", "Si", "C", "Si", "C", "Si", "C", "Si", "C", "Si", "C", "Si", "C", "Si", "C", "Si", "C", "Si", "C", "Si", "C", "Si", "C", "Si", "C", "Si", "C", "Si", "C", "Si", "C", "Si", "C", "Si", "C", "Si", "C", "Si", "C", "Si", "C", "Si", "C", "Si", "C", "Si", "C", "Si", "C", "Si", "C", "Si", "C", "Si", "C", "Si", "C", "Si", "C", "Si", "C", "C", "Si", "C", "C", "C", "C", "Si", "Si", "Si", "Si", "Si", "Si", "C", "Si", "Si", "Si", "C", "C", "C", "C", "Y", "Y", "Y", "Y", "Y", "Y", "Ir", "Ir", "Ir", "Ir", "Ir", "Ir", "Y", "Y", "Y", "Y", "Y", "Y", "Ir", "Ir", "Ir", "Ir", "Ir", "Ir", "Y", "Y", "Y", "Y", "Y", "Y", "Ir", "Ir", "Ir", "Ir", "Ir", "Ir", "Y", "Y", "Y", "Y", "Y", "Y"], "cartesian_positions_angstrom": [[-4.23, 2.158, -15.761], [-2.734, -0.814, -15.716], [-7.332, 0.57, -15.739], [-5.84, -2.193, -15.641], [-4.382, -5.098, -15.586], [-9.007, -3.734, -15.22], [-6.363, 2.528, -14.056], [-2.21, -5.708, -13.924], [-2.446, 1.261, -13.887], [-3.25, -2.821, -13.897], [-6.342, -4.186, -13.757], [-5.212, -0.348, -13.64], [-2.979, -8.102, -12.73], [-3.166, -1.075, -11.664], [-6.094, -5.543, -11.65], [-4.598, 2.149, -11.632], [-6.132, 3.392, -11.612], [-6.231, -1.134, -11.568], [-1.58, -2.095, -11.565], [-3.019, -5.333, -11.515], [-4.7, -2.184, -11.494], [-4.47, -6.438, -11.412], [-7.742, -2.138, -11.332], [-3.103, -0.006, -10.096], [-6.192, 0.008, -10.068], [-6.134, -4.427, -10.062], [-4.647, 1.084, -10.051], [-1.526, -3.199, -10.018], [-3.053, -4.296, -10.017], [-4.635, -3.294, -9.987], [-4.607, -7.64, -9.974], [-9.234, -4.366, -9.96], [-7.679, -3.329, -9.93], [-3.09, -1.078, -8.507], [-4.619, 2.157, -8.486], [-6.167, -1.071, -8.485], [-6.155, -5.467, -8.483], [-4.633, -2.168, -8.474], [-1.545, -2.159, -8.467], [-3.066, -5.434, -8.472], [-4.61, -6.536, -8.45], [-6.152, 3.25, -8.453], [-7.684, -2.179, -8.43], [-4.618, 1.085, -6.936], [-3.081, -0.001, -6.946], [-4.623, -3.263, -6.933], [-6.157, -4.361, -6.94], [-1.544, -3.258, -6.931], [-6.161, 0.006, -6.938], [-4.612, -7.625, -6.918], [-3.079, -4.351, -6.93], [-7.693, -3.27, -6.907], [-3.073, -8.71, -6.918], [-4.621, -2.176, -5.391], [-6.156, -5.444, -5.393], [-4.616, 2.173, -5.393], [-6.159, -1.085, -5.392], [-1.541, -2.176, -5.389], [-3.079, -5.441, -5.387], [-4.617, -6.532, -5.385], [-3.08, -1.088, -5.396], [-7.695, -2.175, -5.38], [-6.155, 3.261, -5.385], [-3.079, 0.0, -3.848], [-4.618, -3.265, -3.848], [-6.157, -4.354, -3.848], [-4.618, 1.088, -3.848], [0.0, 0.0, -3.848], [-1.539, -3.265, -3.848], [-3.079, -4.354, -3.848], [-1.539, 1.088, -3.848], [-6.157, 0.0, -3.848], [-7.696, -3.265, -3.848], [-4.618, -6.531, -2.309], [-3.079, -1.088, -2.309], [-4.618, -2.177, -2.309], [-6.157, -5.442, -2.309], [-7.696, -2.177, -2.309], [-6.157, 3.265, -2.309], [-1.539, -2.177, -2.309], [-3.079, -5.442, -2.309], [-4.618, 2.177, -2.309], [-6.157, -1.088, -2.309], [-3.079, -4.354, -0.77], [-1.539, 1.088, -0.77], [-3.079, 0.0, -0.77], [-4.618, -3.265, -0.77], [-6.157, 0.0, -0.77], [-7.696, -3.265, -0.77], [0.0, 0.0, -0.77], [-1.539, -3.265, -0.77], [-6.157, -4.354, -0.77], [-4.618, 1.088, -0.77], [-1.539, -2.177, 0.77], [-3.079, -5.442, 0.77], [-4.618, -6.531, 0.77], [-3.079, -1.088, 0.77], [-4.618, 2.177, 0.77], [-6.157, -1.088, 0.77], [-7.696, -2.177, 0.77], [-6.157, 3.265, 0.77], [-4.618, -2.177, 0.77], [-6.157, -5.442, 0.77], [0.0, 0.0, 2.309], [-1.539, -3.265, 2.309], [-3.079, -4.354, 2.309], [-1.539, 1.088, 2.309], [-6.157, -4.354, 2.309], [-4.618, 1.088, 2.309], [-6.157, 0.0, 2.309], [-7.696, -3.265, 2.309], [-3.079, 0.0, 2.309], [-4.618, -3.265, 2.309], [-7.696, -2.177, 3.848], [-6.157, 3.265, 3.848], [-1.539, -2.177, 3.848], [-3.079, -5.442, 3.848], [-4.618, -2.177, 3.848], [-6.157, -5.442, 3.848], [-4.618, 2.177, 3.848], [-6.157, -1.088, 3.848], [-4.618, -6.531, 3.848], [-3.079, -1.088, 3.848], [-6.157, 0.014, 5.372], [-7.693, -3.272, 5.404], [0.006, -0.007, 5.397], [-1.539, -3.257, 5.402], [-3.071, 0.015, 5.377], [-4.619, -3.264, 5.375], [-6.156, -4.359, 5.39], [-4.614, 1.098, 5.408], [-3.078, -4.351, 5.376], [-1.531, 1.088, 5.387], [-6.166, -1.084, 6.884], [-4.621, -2.146, 6.902], [-3.071, -1.096, 6.907], [-3.074, -5.476, 6.911], [-6.149, -5.456, 6.937], [-6.141, 3.258, 6.957], [-4.622, -6.549, 6.949], [-1.532, -2.172, 6.966], [-7.677, -2.195, 6.971], [-4.611, 2.168, 6.998], [-3.119, -4.223, 8.284], [-6.078, -4.27, 8.413], [-4.602, -3.191, 8.383], [-6.199, 0.046, 8.364], [-9.187, -4.244, 8.447], [-3.083, 0.055, 8.373], [-1.542, 1.058, 8.461], [-4.626, 1.062, 8.551], [-1.566, -3.259, 8.534], [-7.65, -3.203, 8.562], [-8.028, -1.252, 10.507], [-1.062, -1.582, 10.568], [-5.254, -6.872, 10.649], [-4.098, -3.007, 10.706], [-7.376, -4.299, 10.858], [-5.053, 0.203, 10.891], [-6.136, -2.092, 12.476], [-3.252, -7.82, 12.469], [-1.477, -3.563, 12.476], [-2.968, -0.652, 12.486], [-4.626, -4.977, 12.561], [-4.639, 2.285, 12.589], [-2.288, -5.707, 14.224], [-6.952, -4.241, 14.303], [-2.303, 1.566, 14.29], [-0.785, -1.362, 14.253], [-5.351, 0.08, 14.31], [-3.839, -2.823, 14.265], [-1.528, -3.542, 16.03], [-6.143, -2.083, 16.037], [-4.607, -4.976, 16.04], [-3.077, -7.878, 16.034], [-4.619, 2.274, 16.039], [-3.066, -0.639, 16.042], [-2.296, -5.709, 17.788], [-6.921, -4.255, 17.804], [-2.299, 1.549, 17.8], [-0.762, -1.356, 17.79], [-5.372, 0.086, 17.802], [-3.834, -2.81, 17.806], [-1.511, -3.534, 19.556], [-6.146, -2.097, 19.576], [-4.618, -4.983, 19.562], [-3.078, -7.886, 19.568], [-4.608, 2.273, 19.54], [-3.048, -0.626, 19.571], [-2.292, -5.716, 21.309], [-6.961, -4.299, 21.335], [-2.303, 1.596, 21.345], [-0.75, -1.359, 21.33], [-5.34, 0.113, 21.287], [-3.827, -2.832, 21.331]]}}], "notes_on_the_results": {"notes": ["the search could add or remove atoms at the chemical potentials given, as if from a reservoir, and the interface energy includes what that gained; had the two crystals been their only source, with pure elements left over, the same cells would give 2.21 J/m², or less if those elements reacted in turn"]}, "run_times": ["structure search with the learned potential PET-MAD, 2 runs (141 to 195 atoms): 754 to 1,093 s each on 16 vCPUs (AMD EPYC).", "r²SCAN relaxation in our DFT code, 2 runs (141 to 195 atoms): 63 to 157 s each on 16 vCPUs (AMD EPYC).", "r²SCAN single point in our DFT code (141 atoms): 229 s on 16 vCPUs (AMD EPYC).", "r²SCAN single point in our DFT code (195 atoms): 311 s on 16 vCPUs (Intel Xeon)."]}